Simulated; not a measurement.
{"formula": "Ag2CrF7", "space_group": "C2/c", "property": "band gap and magnetic moments under pressure", "method": {"name": "r²SCAN+U (U = 1 eV on Cr), from cells of slightly less and more volume with the shape and atoms relaxed, at 0 K", "program": "dft", "known_error": "In our tests of r²SCAN on nine mostly stiff crystals without moments, the gap's dE/d ln V was on average 1.0 eV from the measured one and its dE/dP 7 meV per GPa, though a soft crystal's error per GPa can be many times that, and those tests say nothing of a magnet's slopes."}, "notes": ["The remaining notes are on the crystal's structure and ground state.", "r²SCAN+U can choose the wrong magnetic order, or give one to a crystal that really has none."], "caution": "Some of these results are doubtful; see the notes after them.", "values": {"gap_slope_with_pressure_meV_per_GPa": -2.4, "gap_slope_with_log_volume_eV": 0.13, "least_direct_gap_slope_with_log_volume_eV": 0.01, "log_moment_slope_with_log_volume": 0.02, "hydrostatic_bulk_modulus_GPa": 54.5}, "structure": {"cell": {"a": 11.504, "b": 6.344, "c": 8.237, "beta": 124.75}, "sites": [["Ag", "8f", 0.1951, 0.0732, 0.2901], ["Cr", "4e", 0, 0.639, 0.25], ["F", "4e", 0, 0.9683, 0.25], ["F", "8f", 0.1123, 0.2834, 0.6576], ["F", "8f", 0.1233, 0.4062, 0.3295], ["F", "8f", 0.1404, 0.2986, 0.0132]], "relaxed_in": "r²SCAN+U (U = 1 eV on Cr)", "starting_structure": "a calculated one from the Alexandria database"}, "ground_state": {"method": "r²SCAN+U", "program": "dft", "energy_above_hull_meV_per_atom": 100, "band_gap_eV": 0.22, "magnetic_order": "ferrimagnetic"}, "notes_on_the_results": {"notes": ["With 1% less and more volume (steps of 0.01 in ln V), and the shape and atoms relaxed, in the same magnetic order, the pressure changes by +0.56 and −0.53 GPa, which is a bulk modulus of 54.5 GPa. Each 1% of volume changes a by 0.15%, b by 0.24% and c by 0.66%, and the angles too.", "The r²SCAN+U gap changes by −1 meV when squeezed and by +1 meV when stretched, so dE/d ln V is 0.13 eV and dE/dP is −2.4 meV per GPa.", "The least direct gap changes by 0 meV when squeezed and by 0 meV when stretched, so its dE/d ln V is 0.01 eV and its dE/dP is −0.2 meV per GPa.", "The integral of the spin density's size, which is 0.32 μB per atom, changes by −0.02% when squeezed and by +0.02% when stretched, so d ln m/d ln V is 0.02. The net moment doesn't change.", "A slope of under 1 eV in the volume is within the method's error, so even its sign is unsure.", "The remaining notes are on the crystal's structure and ground state.", "Started from a learned potential's guess instead, DFT relaxes the crystal into another form, with space group P-1 and 13.95 Å³ per atom, which is 62 meV per atom lower, and which the energy above the hull doesn't count.", "The crystal has moments on Ag, which has no U, and in our tests on such compounds so narrow a gap in r²SCAN+U was typically a seventh of HSE06's."]}, "run_times": {"this_property": ["r²SCAN+U relaxation in a fixed cell, 7 runs (20 atoms, 180 k-points, spin-polarised): from 18 s (1 step) to 66 s (5 steps) on 16 vCPUs, summing to 5.0 min.", "r²SCAN+U single point with band energies, 3 runs (20 atoms, 180 k-points, bands at 161 k-points, spin-polarised): 24 to 89 s each on 16 vCPUs, summing to 2.3 min.", "Together these used 1.9 vCPU-hours."]}}